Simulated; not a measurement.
{"formula": "SiC", "space_group": "F-43m", "property": "point defect", "of": {"defect": "Na on Si's site"}, "method": {"name": "r²SCAN supercell at one k-point, searched from several starting structures in PBEsol, corrected for its size, and set against HSE06's band edges, with the energies of the states that are stable or nearly so from a larger supercell of 144 atoms", "program": "VASP 6.6.1, with our DFT code for the band edges and the permittivity, and pydefect 0.10.1 for the correction", "known_error": "This sort of defect wasn't checked systematically, but donors' levels deeper than 0.1 eV were 0.4 eV from measured ones on average, and anion vacancies' 0.6 eV; formation energies were 0.5 eV off for Schottky and Frenkel pairs, nearly all in halides, and a like calculation of neutral oxygen vacancies was 0.8 eV off; those tests had no larger supercell."}, "notes": ["The remaining notes are on the crystal's structure and ground state.", "The gap in r²SCAN is typically 20 to 30% too narrow, by our tests."], "caution": "Some of these results are doubtful; see the notes after them.", "values": {"host_band_gap_eV": 2.23, "stable_charges": [0, -1, -2], "further_charges_may_be_stable": true, "transition_levels": [{"charges": "0/-1", "above_valence_band_eV": 1.82, "below_conduction_band_eV": 0.41}, {"charges": "-1/-2", "above_valence_band_eV": 2.2, "below_conduction_band_eV": 0.03}], "formation_energy_with_fermi_level_at_valence_band_top_eV": {"+2": 6.75, "0": 6.32, "-1": 8.14, "-2": 10.34, "-3": 13.05}, "formation_energy_with_fermi_level_in_mid_gap_eV": 6.32, "growth_for_these_energies": {"favours_the_defect": "most", "chemical_potentials_from_elements_at_0_K_eV": {"Na": 0.0, "Si": -0.6}, "in_equilibrium_with": ["elemental Na", "solid NaC₆₄ from the Materials Project"]}, "unpaired_electrons": {"0": 3, "-1": 2, "-2": 1}, "capture_of_a_carrier": {"charge_before": -1, "captures": "hole", "zero_phonon_line_eV": 1.82, "relaxation_energy_eV": 0.39, "mean_phonon_energy_meV": 75, "huang_rhys_factor": 5.2, "classical_barrier_to_nonradiative_capture_eV": 1.29, "emission_peak_if_radiative_eV": 1.42, "emission_width_at_300_K_eV": 0.43}}, "structure": {"cell": {"a": 4.356}, "sites": [["Si", "4a", 0, 0, 0], ["C", "4c", 0.25, 0.25, 0.25]], "relaxed_in": "r²SCAN", "starting_structure": "a measured one from the Crystallography Open Database"}, "ground_state": {"method": "r²SCAN", "program": "our DFT code", "energy_above_hull_meV_per_atom": 0, "magnetic_order": "none"}, "notes_on_the_results": {"notes": ["Charges from +3 to −3 were calculated, in a supercell of 72 atoms whose images lie 9.7 Å apart. There, at one mean-value k-point, away from Γ, VASP relaxed 27 defect structures with PBEsol, and then, with r²SCAN, the best at each charge that the defect held. A relaxation stops, often at its first step in the second functional, once it is predicted to gain under 4 meV more in the first or 8 meV in the second, and that gain is counted. One that runs out of steps may have up to 50 meV left. The size correction (after Kumagai and Oba) uses a static permittivity of 9.8.", "Aligned by the mean electrostatic potential, HSE06's valence-band top lies 0.50 eV below r²SCAN's, and its conduction-band bottom 0.01 eV above r²SCAN's, whose gap is 1.72 eV with the supercell's settings. Unless it is said below, a deep level stays put while those edges move, so its depth changes by that edge's shift.", "With r²SCAN, VASP also relaxed the states that are stable or nearly so in a larger supercell, of 144 atoms whose images lie 12.7 Å apart, and corrected them likewise. That changed their energies by −0.01 eV at 0, −0.01 eV at −1 and −0.10 eV at −2. The results include those changes, while the structures, the relaxation that follows a capture and any other state's energy are the first cell's. Counting from the valence-band top, the first cell alone gave (0/−1) at 1.82 eV.", "No positive state was found to be stable in the gap (though the crossing (+2/0) lies only 0.21 eV inside the valence band).", "At a charge of −2, with one unpaired electron and 47% of the atoms' spin on two C, it has 4 C at 2.18 Å, where Si had 4 C at 1.89 Å. At a charge of −1, with two unpaired electrons and 57% of the atoms' spin on two C, it has 4 C at 2.19 Å, where Si had 4 C at 1.89 Å. At a charge of 0, with three unpaired electrons and 66% of the atoms' spin on four C, it has 4 C at 2.20 Å, where Si had 4 C at 1.89 Å.", "At a charge of −1 the defect can capture a hole from the valence-band top, which frees 1.82 eV. The atoms then move, by 1.0 amu^½ Å in mass-weighted distance, and give 0.39 eV to phonons, so the emission peaks at 1.42 eV. Of that relaxation, 0.11 eV is the correction for the cell's size, mostly for the ions' polarisation beyond it. The motion and its forces are only those within the cell. By the forces that set off that motion, the phonons' mean energy is 75 meV, and so the Huang–Rhys factor is 5.2. That makes the band 0.40 eV wide at half its height in the cold, and 0.43 eV at 300 K. The two states' parabolas cross 1.3 eV up, which is the classical barrier to capture without light. Any error in HSE06's gap passes into these energies. Stiff modes rule the phonons' mean energy, so the Huang–Rhys factor is a lower bound. In our tests in GaN, this method's emission peaks were 0.15 to 0.9 eV too low.", "That near the conduction-band bottom, and at so high a charge, (−1/−2) may not lie in the gap at all, given the error of the correction for the cell's size.", "These further numbers aren't settled. A state at a charge of +1 isn't counted, since a carrier is too loosely held for this method to be trusted on its energy. If it is counted, then by r²SCAN's own states, at +3, +2, +1, 0, −1, −2 and −3, (+1/0) lies 0.10 eV above the valence-band top. A carrier in a wide orbital is counted from its band edge there, and moves with it from r²SCAN to HSE06. The energy of so spread a hole depends on the cell. At its one k-point, the perfect crystal's highest filled level lies 0.10 eV below the valence-band top.", "The closed shell at a charge of −3 didn't come out stable, but may be, since in r²SCAN the size correction and the valence-band top's move to HSE06's come to over two thirds of its level's height.", "With the Fermi level at the valence-band top, the formation energy is 8.56 eV at a charge of +3. By these runs that charge is never stable, and in a larger cell the defect may not keep it.", "The supercell's shape and volume were held, and the strain around this Na reaches its images, so the formation energies may be too high or too low.", "At a charge of +2, where it isn't stable, the last carriers may be the band's own, which only so small a cell holds near the defect. The size correction reaches 2.4 eV in the first supercell, so the energy at a charge of −3 is less sure. Each charge's spin was chosen at a k-point that splits degenerate levels, and in PBEsol unless another came close there, so a higher one may be the true one. Only the nearest neighbours are listed, so longer bonds may be left out.", "The functionals r²SCAN, HSE06 and DD-RSH-CAM agree that this defect can turn negative (an acceptor level), and that it is stable at a charge of 0, −1 and −2. A level counts here however deep it is, and needn't dope the crystal. Further charges may be stable in each. Of the levels that can be compared, (−1/−2) differs most: r²SCAN, HSE06 and DD-RSH-CAM put it 99%, 89% and 89% of the way up their gaps, and differ by 10% of the gap. These results aren't independent: each hybrid starts from r²SCAN's structures and spins and tries no other charge, and r²SCAN takes HSE06's band edges.", "Across a series of dopants on Si's site in this crystal, r²SCAN, HSE06 and DD-RSH-CAM mostly agree on the trend of the levels that all three give as values. Among 16 dopants, 63 pairs of those levels have the same charges and lie at least 5% of the gap apart in some functional, and all three put 58 of these pairs in the same order. That leaves out any level that one of them doesn't settle, on which they may agree less. On whether a dopant can turn positive, negative, both or neither anywhere in the gap, they agree for 14 of the 20 whose stable charges all three give."]}, "run_times": {"this_property": ["Our DFT code, r²SCAN single point (2 atoms, 432 k-points): 3 s on 4 vCPUs (AMD EPYC).", "Our DFT code, HSE06 single point with band energies (2 atoms, 432 k-points, bands at 1 k-point): 4 s on 16 vCPUs (AMD EPYC).", "Our DFT code, r²SCAN single point with band energies (2 atoms, 10×10×10 k-mesh, bands at 4 k-points): 3 s on 4 vCPUs (AMD EPYC).", "Our DFT code, r²SCAN DFPT Γ-point phonons, permittivity and Born charges with their ground state (2 atoms, 432 k-points, further k-points of its own for the field's response): 5 s on 4 vCPUs (AMD EPYC).", "pydefect, finite-size charge corrections, 33 runs: 1 to 3 s each on 4 vCPUs (AMD EPYC), summing to 73 s.", "Its runs, timed or not, include those on the perfect crystal, and any on an element, but not those behind its hull of competing phases."]}}